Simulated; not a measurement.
{"series": "Cr adatoms at steps of Co", "what_changes": "the step", "about": "These values are gathered from the members' own records, and the series may have further members that aren't given here. A pair of members is compared in the methods that have both. The methods disagree on it if two put it in opposite orders, each by more than any stated margin, and it's otherwise too close to tell if one is within that margin. Signs are counted likewise. A percentage is null where the mean size is within the margin. Agreement between methods doesn't show that they're right.", "quantities": [{"quantity": "barrier for hopping along the step's foot, in eV", "methods_and_checks": ["Plane-wave PAW in the DFT code. Sites and paths were searched on a learned potential that was corrected to each member's first method, and were converged in every semilocal one, while any hybrid's values are single points. The steps lie only four to six rows apart, and wider terraces weren't tried. That, the slab's thinness and its k-mesh can each move a small value by a large part of itself. A barrier for hopping is the highest saddle on the lowest route that was found from the adatom's lowest site to a copy of it, less that site's energy. Against 5 measured barriers along steps, r²SCAN+rVV10's median error is 35% (0.27 eV), and against 10 measured Ehrlich–Schwoebel barriers it is 0.15 eV (120% of their mean size), with 0.68 eV the worst. PBEsol's are 39% and 136%, and RPBE's 30% and 98%. Always guessing the median measured value would err by 18% and 0.05 eV (44%), so both miss our marks. It was noticed afterwards that one measured descent probably counts from a trap at the step's brink. Counted so, r²SCAN+rVV10's median error falls to 0.10 eV (85%), which still misses. Real steps have kinks, at which descent can be easier."], "members": [{"member": "a B step (with a triangular microfacet) of Co(0001)", "note": "Its own record lists a doubt."}, {"member": "a B step (with a triangular microfacet) of fcc Co(111)", "note": "Its own record lists a doubt."}, {"member": "a close-packed step of fcc Co(100)", "note": "Its own record lists a doubt."}, {"member": "an A step (with a square microfacet) of Co(0001)", "note": "Its own record lists a doubt.", "r²SCAN+rVV10": 0.201}, {"member": "an A step (with a square microfacet) of fcc Co(111)", "note": "Its own record lists a doubt.", "r²SCAN+rVV10": 0.189}], "agreement": {"margin": 0.02}}, {"quantity": "Ehrlich–Schwoebel barrier, by a hop, in eV"}, {"quantity": "Ehrlich–Schwoebel barrier, by exchange, in eV"}, {"quantity": "energy at the step's foot, from the terrace, in eV", "methods_and_checks": ["Plane-wave PAW in the DFT code. Sites and paths were searched on a learned potential that was corrected to each member's first method, and were converged in every semilocal one, while any hybrid's values are single points. The steps lie only four to six rows apart, and wider terraces weren't tried. That, the slab's thinness and its k-mesh can each move a small value by a large part of itself. It is negative where the step's foot binds the adatom more strongly than the terrace does. It wasn't checked against measurements."], "members": [{"member": "a B step (with a triangular microfacet) of Co(0001)", "note": "Its own record lists a doubt."}, {"member": "a B step (with a triangular microfacet) of fcc Co(111)", "note": "Its own record lists a doubt."}, {"member": "a close-packed step of fcc Co(100)", "note": "Its own record lists a doubt."}, {"member": "an A step (with a square microfacet) of Co(0001)", "note": "Its own record lists a doubt.", "r²SCAN+rVV10": -0.619}, {"member": "an A step (with a square microfacet) of fcc Co(111)", "note": "Its own record lists a doubt.", "r²SCAN+rVV10": -0.594}], "agreement": {"margin": 0.02}}, {"quantity": "adsorption energy at the step's foot, in eV", "methods_and_checks": ["Plane-wave PAW in the DFT code. Sites and paths were searched on a learned potential that was corrected to each member's first method, and were converged in every semilocal one, while any hybrid's values are single points. The steps lie only four to six rows apart, and wider terraces weren't tried. That, the slab's thinness and its k-mesh can each move a small value by a large part of itself. An adsorption energy is from the clean slab and the free atom, and is negative where the atom binds. Against 26 measured adsorption energies of metal atoms, nearly all on metals, r²SCAN+rVV10's median error is 26% (0.53 eV; always guessing the measured median gives 15%), and it binds too strongly in 21. That misses our mark of 10%."], "members": [{"member": "a B step (with a triangular microfacet) of Co(0001)", "note": "Its own record lists a doubt."}, {"member": "a B step (with a triangular microfacet) of fcc Co(111)", "note": "Its own record lists a doubt."}, {"member": "a close-packed step of fcc Co(100)", "note": "Its own record lists a doubt."}, {"member": "an A step (with a square microfacet) of Co(0001)", "note": "Its own record lists a doubt.", "r²SCAN+rVV10": -3.337}, {"member": "an A step (with a square microfacet) of fcc Co(111)", "note": "Its own record lists a doubt.", "r²SCAN+rVV10": -3.297}], "agreement": {"margin": 0.02}}]}